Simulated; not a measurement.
{"material": "amorphous Zr₀.₇Si₀.₃O₁.₇₁N₀.₁₉ on 4H-SiC", "family": "amorphous insulators on GaN and silicon carbide", "design": {"channel": "4H-SiC", "host": "Zr", "guest": "Si", "share": 0.3, "nitrogen": 0.1}, "what": "one periodic stack of amorphous Zr₀.₇Si₀.₃O₁.₇₁N₀.₁₉ and 4H-SiC(0001), with two interfaces", "formula": "Zr24C120H24N8O68Si130", "method": "Quenched from the melt with the learned potential PET-MAD, and partly relaxed in r²SCAN with the channel's inner planes held. The barriers use this stack's line-up, HSE06 edges for the channel, and dielectric-dependent PBE0 edges for the vibrating glass. The channel is two mirrored halves, whose backs are capped with hydrogen and face each other across a gap.", "check_against_measurements": {"summary": "Barriers for holes were compared with 18 photoemission values from three groups, mostly of simple oxides on GaN. A change of insulator within one group's values was 0.63 eV off, against 1.03 eV for predicting no change, but among the metal oxides alone it was hardly better than predicting no change. Barriers for electrons failed the same check (1.6 eV off, no better than no change), and oxynitrides, the interface's own dipole and the other properties are unchecked.", "properties": {"barrier for holes": {"bar": "missed, with an error in a change of 0.63 eV, where 0.5 was allowed and predicting no change gives 1.03", "least_change_taken_as_resolved": "0.65 eV"}}, "failed": {"barrier for electrons": "an error in a change of 1.63 eV, against a bar of 0.50 and 1.60 for predicting no change"}}, "known_limit": "Against 12 measured cases on GaN and SiC, ten of this method's conduction edges were within about 0.8 eV, as often high as low. MgO's was about 3 eV too low, and that of an oxide of Al and Ti 1.5 eV too high. So a change in the barrier for electrons between insulators was no better than predicting none.", "caveats": ["By our own rule, a cell is partly crystallised if its cations' strongest Bragg peak is over half a perfect crystal's. Glassy ones have 0.15 to 0.4 of it, and some lie between.", "The hybrid's gaps of these glasses can miss those of real films by about 2 eV either way. Silica's is 9.9 eV against a measured 8.9 (Afanas'ev and Stesmans, 2000), and MgO's barriers on GaN are 2.3 eV for holes and 0.1 for electrons, against a measured 1.2 and 2.8 (Supardan and colleagues, 2019)."], "quench_ps": 13.8, "partly_crystallised": false, "strongest_bragg_peak_of_the_cations": 0.196, "barriers_ev": {"electrons": 0.455, "holes": 2.092}, "r2scan_gap_at_one_k_point_ev": 2.561, "largest_force_left_ev_angstrom": 0.061, "structure_from_learned_potential": {"lattice_angstrom": [[9.228, 5.328, 0.0], [-9.228, 5.328, 0.0], [0.0, 0.0, 44.327]], "sites_fractional": [["Si", 0.0, 0.5063, 0.6191], ["Si", 0.1625, 0.8332, 0.6184], ["Si", 0.0013, 0.0036, 0.6162], ["Si", 0.1754, 0.3355, 0.6188], ["Si", 0.3318, 0.6673, 0.6176], ["Si", 0.3292, 0.1638, 0.6171], ["Si", 0.5023, 0.5067, 0.6156], ["Si", 0.6741, 0.8403, 0.6214], ["Si", 0.4977, 0.0011, 0.62], ["Si", 0.6644, 0.3403, 0.6205], ["Si", 0.8315, 0.6718, 0.6153], ["Si", 0.8359, 0.17, 0.6205], ["C", 0.1658, 0.6686, 0.6038], ["C", 0.3322, 0.999, 0.6044], ["C", 0.1673, 0.1689, 0.6027], ["C", 0.3342, 0.503, 0.6032], ["C", 0.5031, 0.8361, 0.6062], ["C", 0.498, 0.3343, 0.6042], ["C", 0.6669, 0.6742, 0.6029], ["C", 0.8338, 0.0048, 0.6044], ["C", 0.6673, 0.1712, 0.6066], ["C", 0.8323, 0.5018, 0.604], ["C", 0.0005, 0.837, 0.6026], ["C", 0.0044, 0.3378, 0.6066], ["Si", 0.1661, 0.6667, 0.5615], ["Si", 0.3332, 0.9994, 0.5617], ["Si", 0.1667, 0.1673, 0.5609], ["Si", 0.3332, 0.5003, 0.561], ["Si", 0.5012, 0.834, 0.5625], ["Si", 0.4999, 0.3331, 0.5615], ["Si", 0.6667, 0.6689, 0.561], ["Si", 0.8326, 0.0007, 0.5618], ["Si", 0.6668, 0.1676, 0.5627], ["Si", 0.8329, 0.4995, 0.5615], ["Si", 0.0005, 0.834, 0.5608], ["Si", 0.0009, 0.3341, 0.5625], ["C", 0.1667, 0.5, 0.5473], ["C", 0.3333, 0.8333, 0.5473], ["C", 0.1667, 1.0, 0.5473], ["C", 0.3333, 0.3333, 0.5473], ["C", 0.5, 0.6667, 0.5473], ["C", 0.5, 0.1667, 0.5473], ["C", 0.6667, 0.5, 0.5473], ["C", 0.8333, 0.8333, 0.5473], ["C", 0.6667, 1.0, 0.5473], ["C", 0.8333, 0.3333, 0.5473], ["C", 0.0, 0.6667, 0.5473], ["C", 0.0, 0.1667, 0.5473], ["Si", 0.1667, 0.5, 0.5046], ["Si", 0.3333, 0.8333, 0.5046], ["Si", 0.1667, 1.0, 0.5046], ["Si", 0.3333, 0.3333, 0.5046], ["Si", 0.5, 0.6667, 0.5046], ["Si", 0.5, 0.1667, 0.5046], ["Si", 0.6667, 0.5, 0.5046], ["Si", 0.8333, 0.8333, 0.5046], ["Si", 0.6667, 1.0, 0.5046], ["Si", 0.8333, 0.3333, 0.5046], ["Si", 0.0, 0.6667, 0.5046], ["Si", 0.0, 0.1667, 0.5046], ["C", 0.1667, 0.6667, 0.4904], ["C", 0.3333, 0.0, 0.4904], ["C", 0.1667, 0.1667, 0.4904], ["C", 0.3333, 0.5, 0.4904], ["C", 0.5, 0.8333, 0.4904], ["C", 0.5, 0.3333, 0.4904], ["C", 0.6667, 0.6667, 0.4904], ["C", 0.8333, 0.0, 0.4904], ["C", 0.6667, 0.1667, 0.4904], ["C", 0.8333, 0.5, 0.4904], ["C", 0.0, 0.8333, 0.4904], ["C", 0.0, 0.3333, 0.4904], ["Si", 0.1667, 0.6667, 0.4478], ["Si", 0.3333, 0.0, 0.4478], ["Si", 0.1667, 0.1667, 0.4478], ["Si", 0.3333, 0.5, 0.4478], ["Si", 0.5, 0.8333, 0.4478], ["Si", 0.5, 0.3333, 0.4478], ["Si", 0.6667, 0.6667, 0.4478], ["Si", 0.8333, 0.0, 0.4478], ["Si", 0.6667, 0.1667, 0.4478], ["Si", 0.8333, 0.5, 0.4478], ["Si", 0.0, 0.8333, 0.4478], ["Si", 0.0, 0.3333, 0.4478], ["C", 1.0, 0.5, 0.4337], ["C", 0.1667, 0.8333, 0.4337], ["C", 0.0, 0.0, 0.4337], ["C", 0.1667, 0.3333, 0.4337], ["C", 0.3333, 0.6667, 0.4337], ["C", 0.3333, 0.1667, 0.4337], ["C", 0.5, 0.5, 0.4337], ["C", 0.6667, 0.8333, 0.4337], ["C", 0.5, 1.0, 0.4337], ["C", 0.6667, 0.3333, 0.4337], ["C", 0.8333, 0.6667, 0.4337], ["C", 0.8333, 0.1667, 0.4337], ["Si", 1.0, 0.5, 0.391], ["Si", 0.1667, 0.8333, 0.391], ["Si", 0.0, 0.0, 0.391], ["Si", 0.1667, 0.3333, 0.391], ["Si", 0.3333, 0.6667, 0.391], ["Si", 0.3333, 0.1667, 0.391], ["Si", 0.5, 0.5, 0.391], ["Si", 0.6667, 0.8333, 0.391], ["Si", 0.5, 1.0, 0.391], ["Si", 0.6667, 0.3333, 0.391], ["Si", 0.8333, 0.6667, 0.391], ["Si", 0.8333, 0.1667, 0.391], ["C", 0.1667, 0.6667, 0.3768], ["C", 0.3333, 0.0, 0.3768], ["C", 0.1667, 0.1667, 0.3768], ["C", 0.3333, 0.5, 0.3768], ["C", 0.5, 0.8333, 0.3768], ["C", 0.5, 0.3333, 0.3768], ["C", 0.6667, 0.6667, 0.3768], ["C", 0.8333, 0.0, 0.3768], ["C", 0.6667, 0.1667, 0.3768], ["C", 0.8333, 0.5, 0.3768], ["C", 0.0, 0.8333, 0.3768], ["C", 0.0, 0.3333, 0.3768], ["H", 0.1667, 0.6667, 0.3527], ["H", 0.3333, 0.0, 0.3527], ["H", 0.1667, 0.1667, 0.3527], ["H", 0.3333, 0.5, 0.3527], ["H", 0.5, 0.8333, 0.3527], ["H", 0.5, 0.3333, 0.3527], ["H", 0.6667, 0.6667, 0.3527], ["H", 0.8333, 0.0, 0.3527], ["H", 0.6667, 0.1667, 0.3527], ["H", 0.8333, 0.5, 0.3527], ["H", 0.0, 0.8333, 0.3527], ["H", 0.0, 0.3333, 0.3527], ["Si", 0.003, 0.5022, 0.9988], ["Si", 0.1695, 0.8368, 0.9986], ["Si", 0.9999, 0.999, 0.0001], ["Si", 0.1658, 0.3303, 0.9987], ["Si", 0.3344, 0.6662, 0.9998], ["Si", 0.334, 0.1674, 0.0], ["Si", 0.5017, 0.5007, 0.0016], ["Si", 0.6664, 0.8363, 0.0011], ["Si", 0.499, 0.0022, 0.0007], ["Si", 0.6677, 0.3341, 0.9991], ["Si", 0.8345, 0.6676, 0.0005], ["Si", 0.8331, 0.165, 0.9983], ["C", 0.1675, 0.6683, 0.0133], ["C", 0.3333, 0.001, 0.0144], ["C", 0.1669, 0.1659, 0.014], ["C", 0.3332, 0.4986, 0.0138], ["C", 0.4985, 0.8345, 0.0144], ["C", 0.5016, 0.3333, 0.0143], ["C", 0.6689, 0.6692, 0.0145], ["C", 0.8346, 0.0015, 0.0144], ["C", 0.668, 0.168, 0.0133], ["C", 0.8354, 0.501, 0.0136], ["C", 0.0007, 0.8325, 0.0135], ["C", 0.9995, 0.3338, 0.013], ["Si", 0.1667, 0.6669, 0.0563], ["Si", 0.3332, 0.9999, 0.0568], ["Si", 0.1666, 0.1666, 0.0566], ["Si", 0.3329, 0.4993, 0.0566], ["Si", 0.4994, 0.8335, 0.0569], ["Si", 0.5001, 0.3329, 0.0568], ["Si", 0.6675, 0.6674, 0.0571], ["Si", 0.8339, 0.001, 0.0567], ["Si", 0.6672, 0.1672, 0.0564], ["Si", 0.8339, 0.5, 0.0566], ["Si", 0.0001, 0.8329, 0.0565], ["Si", 0.9997, 0.3335, 0.0561], ["C", 0.1667, 0.5, 0.0709], ["C", 0.3333, 0.8333, 0.0709], ["C", 0.1667, 1.0, 0.0709], ["C", 0.3333, 0.3333, 0.0709], ["C", 0.5, 0.6667, 0.0709], ["C", 0.5, 0.1667, 0.0709], ["C", 0.6667, 0.5, 0.0709], ["C", 0.8333, 0.8333, 0.0709], ["C", 0.6667, 1.0, 0.0709], ["C", 0.8333, 0.3333, 0.0709], ["C", 0.0, 0.6667, 0.0709], ["C", 0.0, 0.1667, 0.0709], ["Si", 0.1667, 0.5, 0.1136], ["Si", 0.3333, 0.8333, 0.1136], ["Si", 0.1667, 1.0, 0.1136], ["Si", 0.3333, 0.3333, 0.1136], ["Si", 0.5, 0.6667, 0.1136], ["Si", 0.5, 0.1667, 0.1136], ["Si", 0.6667, 0.5, 0.1136], ["Si", 0.8333, 0.8333, 0.1136], ["Si", 0.6667, 1.0, 0.1136], ["Si", 0.8333, 0.3333, 0.1136], ["Si", 0.0, 0.6667, 0.1136], ["Si", 0.0, 0.1667, 0.1136], ["C", 0.1667, 0.6667, 0.1278], ["C", 0.3333, 0.0, 0.1278], ["C", 0.1667, 0.1667, 0.1278], ["C", 0.3333, 0.5, 0.1278], ["C", 0.5, 0.8333, 0.1278], ["C", 0.5, 0.3333, 0.1278], ["C", 0.6667, 0.6667, 0.1278], ["C", 0.8333, 0.0, 0.1278], ["C", 0.6667, 0.1667, 0.1278], ["C", 0.8333, 0.5, 0.1278], ["C", 0.0, 0.8333, 0.1278], ["C", 0.0, 0.3333, 0.1278], ["Si", 0.1667, 0.6667, 0.1704], ["Si", 0.3333, 0.0, 0.1704], ["Si", 0.1667, 0.1667, 0.1704], ["Si", 0.3333, 0.5, 0.1704], ["Si", 0.5, 0.8333, 0.1704], ["Si", 0.5, 0.3333, 0.1704], ["Si", 0.6667, 0.6667, 0.1704], ["Si", 0.8333, 0.0, 0.1704], ["Si", 0.6667, 0.1667, 0.1704], ["Si", 0.8333, 0.5, 0.1704], ["Si", 0.0, 0.8333, 0.1704], ["Si", 0.0, 0.3333, 0.1704], ["C", 1.0, 0.5, 0.1845], ["C", 0.1667, 0.8333, 0.1845], ["C", 0.0, 0.0, 0.1845], ["C", 0.1667, 0.3333, 0.1845], ["C", 0.3333, 0.6667, 0.1845], ["C", 0.3333, 0.1667, 0.1845], ["C", 0.5, 0.5, 0.1845], ["C", 0.6667, 0.8333, 0.1845], ["C", 0.5, 1.0, 0.1845], ["C", 0.6667, 0.3333, 0.1845], ["C", 0.8333, 0.6667, 0.1845], ["C", 0.8333, 0.1667, 0.1845], ["Si", 1.0, 0.5, 0.2272], ["Si", 0.1667, 0.8333, 0.2272], ["Si", 0.0, 0.0, 0.2272], ["Si", 0.1667, 0.3333, 0.2272], ["Si", 0.3333, 0.6667, 0.2272], ["Si", 0.3333, 0.1667, 0.2272], ["Si", 0.5, 0.5, 0.2272], ["Si", 0.6667, 0.8333, 0.2272], ["Si", 0.5, 1.0, 0.2272], ["Si", 0.6667, 0.3333, 0.2272], ["Si", 0.8333, 0.6667, 0.2272], ["Si", 0.8333, 0.1667, 0.2272], ["C", 0.1667, 0.6667, 0.2414], ["C", 0.3333, 0.0, 0.2414], ["C", 0.1667, 0.1667, 0.2414], ["C", 0.3333, 0.5, 0.2414], ["C", 0.5, 0.8333, 0.2414], ["C", 0.5, 0.3333, 0.2414], ["C", 0.6667, 0.6667, 0.2414], ["C", 0.8333, 0.0, 0.2414], ["C", 0.6667, 0.1667, 0.2414], ["C", 0.8333, 0.5, 0.2414], ["C", 0.0, 0.8333, 0.2414], ["C", 0.0, 0.3333, 0.2414], ["H", 0.1667, 0.6667, 0.2656], ["H", 0.3333, 0.0, 0.2656], ["H", 0.1667, 0.1667, 0.2656], ["H", 0.3333, 0.5, 0.2656], ["H", 0.5, 0.8333, 0.2656], ["H", 0.5, 0.3333, 0.2656], ["H", 0.6667, 0.6667, 0.2656], ["H", 0.8333, 0.0, 0.2656], ["H", 0.6667, 0.1667, 0.2656], ["H", 0.8333, 0.5, 0.2656], ["H", 0.0, 0.8333, 0.2656], ["H", 0.0, 0.3333, 0.2656], ["O", 0.6063, 0.619, 0.7559], ["Zr", 0.9802, 0.01, 0.8068], ["N", 0.6588, 0.3866, 0.848], ["N", 0.678, 0.3556, 0.9597], ["O", 0.75, 0.1161, 0.7702], ["O", 0.7044, 0.8594, 0.6587], ["Zr", 0.7921, 0.5754, 0.8731], ["O", 0.7002, 0.4176, 0.7838], ["O", 0.1657, 0.8941, 0.8968], ["O", 0.8026, 0.0108, 0.9069], ["Si", 0.0604, 0.5299, 0.8442], ["O", 0.827, 0.6804, 0.6516], ["N", 0.6627, 0.362, 0.6597], ["Zr", 0.0333, 0.7412, 0.807], ["O", 0.5741, 0.8345, 0.8421], ["O", 0.3388, 0.1619, 0.9633], ["O", 0.4125, 0.7708, 0.7094], ["O", 0.6647, 0.1578, 0.7098], ["O", 0.6976, 0.1326, 0.8302], ["Zr", 0.5287, 0.6593, 0.7211], ["Zr", 0.8826, 0.9726, 0.6877], ["O", 0.3576, 0.4923, 0.9071], ["Zr", 0.5735, 0.1904, 0.8702], ["Zr", 0.8889, 0.2815, 0.7983], ["Si", 0.7806, 0.0043, 0.7519], ["O", 0.9922, 0.518, 0.6567], ["O", 0.86, 0.508, 0.9089], ["Zr", 0.0287, 0.708, 0.9299], ["O", 0.0067, 0.5089, 0.9603], ["N", 0.1677, 0.8446, 0.9598], ["O", 0.2093, 0.3322, 0.6554], ["O", 0.4204, 0.165, 0.8979], ["O", 0.0046, 0.0108, 0.6529], ["Zr", 0.001, 0.1427, 0.9346], ["O", 0.961, 0.8465, 0.7086], ["O", 0.2361, 0.7935, 0.8249], ["O", 0.127, 0.7097, 0.7111], ["O", 0.657, 0.8446, 0.9649], ["Si", 0.5742, 0.4432, 0.676], ["O", 0.1653, 0.6531, 0.9107], ["O", 0.4259, 0.9023, 0.9085], ["O", 0.6516, 0.5736, 0.7019], ["O", 0.0157, 0.6434, 0.8591], ["O", 0.3255, 0.0034, 0.7224], ["Zr", 0.9646, 0.6864, 0.6813], ["Si", 0.3206, 0.7729, 0.7954], ["O", 0.3151, 0.6489, 0.6539], ["Zr", 0.8304, 0.3254, 0.9324], ["O", 0.2606, 0.3638, 0.8485], ["Zr", 0.2759, 0.7972, 0.8749], ["Zr", 0.6232, 0.9547, 0.9334], ["O", 0.893, 0.0155, 0.849], ["O", 0.5789, 0.7585, 0.9098], ["O", 0.9952, 0.9963, 0.9633], ["O", 0.4835, 0.9949, 0.6568], ["Zr", 0.4067, 0.5553, 0.8331], ["O", 0.2106, 0.7692, 0.77], ["Zr", 0.2067, 0.4987, 0.9333], ["Si", 0.5257, 0.5905, 0.9026], ["N", 0.153, 0.3209, 0.9603], ["Zr", 0.7381, 0.8605, 0.8744], ["O", 0.139, 0.8147, 0.6547], ["Si", 0.666, 0.4753, 0.8154], ["Si", 0.0501, 0.9339, 0.8777], ["O", 0.811, 0.6417, 0.8235], ["Zr", 0.1367, 0.8707, 0.7405], ["Zr", 0.8118, 0.319, 0.6861], ["O", 0.9161, 0.1, 0.7282], ["O", 0.9598, 0.3588, 0.8511], ["O", 0.8211, 0.6495, 0.9614], ["N", 0.0329, 0.2146, 0.8093], ["O", 0.5228, 0.4901, 0.8113], ["O", 0.4807, 0.9183, 0.795], ["O", 0.0888, 0.0951, 0.8914], ["O", 0.4977, 0.0095, 0.9629], ["O", 0.308, 0.1498, 0.6538], ["Zr", 0.0576, 0.2384, 0.8596], ["O", 0.0072, 0.3658, 0.7613], ["O", 0.6873, 0.1768, 0.9044], ["Zr", 0.102, 0.3123, 0.7313], ["O", 0.8392, 0.4969, 0.7111], ["O", 0.0147, 0.5296, 0.8089], ["N", 0.8868, 0.7934, 0.8886], ["O", 0.8406, 0.1737, 0.6579], ["O", 0.0338, 0.3887, 0.7], ["Zr", 0.345, 0.0268, 0.9334], ["N", 0.825, 0.1574, 0.9589], ["O", 0.1052, 0.9449, 0.7822], ["O", 0.514, 0.5172, 0.6522], ["O", 0.8217, 0.9204, 0.7772], ["O", 0.2289, 0.5938, 0.8562], ["O", 0.3426, 0.6341, 0.7985], ["O", 0.5849, 0.6139, 0.8671], ["O", 0.4231, 0.3361, 0.6944], ["O", 0.0753, 0.9255, 0.8412], ["O", 0.1455, 0.1691, 0.703], ["Si", 0.2665, 0.242, 0.6769], ["O", 0.5269, 0.5069, 0.9647], ["Zr", 0.4773, 0.983, 0.7009], ["Zr", 0.748, 0.548, 0.7468], ["Zr", 0.2153, 0.599, 0.6927], ["O", 0.3027, 0.5013, 0.7211], ["O", 0.3304, 0.6535, 0.9632], ["O", 0.0236, 0.3225, 0.908], ["O", 0.6318, 0.5274, 0.9143], ["Si", 0.6635, 0.5012, 0.9498], ["Si", 0.5621, 0.9709, 0.8275], ["O", 0.4497, 0.9869, 0.8515], ["O", 0.9329, 0.6886, 0.764], ["O", 0.679, 0.8846, 0.7257]]}, "structure_after_r2scan": {"lattice_angstrom": [[9.228, 5.328, 0.0], [-9.228, 5.328, 0.0], [0.0, 0.0, 44.327]], "sites_fractional": [["Si", 0.0003, 0.5039, 0.6189], ["Si", 0.1622, 0.8313, 0.6183], ["Si", 0.0005, 0.0022, 0.6163], ["Si", 0.1751, 0.3331, 0.6189], ["Si", 0.3314, 0.6652, 0.6177], ["Si", 0.3285, 0.1616, 0.6168], ["Si", 0.502, 0.5042, 0.6158], ["Si", 0.6724, 0.8379, 0.621], ["Si", 0.4971, 0.9992, 0.6198], ["Si", 0.6642, 0.3382, 0.6203], ["Si", 0.8316, 0.6708, 0.6155], ["Si", 0.8347, 0.1684, 0.62], ["C", 0.166, 0.6671, 0.6039], ["C", 0.3318, 0.9972, 0.6043], ["C", 0.1666, 0.1671, 0.6027], ["C", 0.3341, 0.5011, 0.6034], ["C", 0.5021, 0.8342, 0.6061], ["C", 0.4975, 0.3324, 0.6042], ["C", 0.6665, 0.6717, 0.6031], ["C", 0.8331, 0.003, 0.6044], ["C", 0.6663, 0.1693, 0.6064], ["C", 0.8327, 0.501, 0.6042], ["C", 0.0002, 0.8358, 0.6028], ["C", 0.0043, 0.3359, 0.6066], ["Si", 0.1662, 0.6666, 0.5615], ["Si", 0.3329, 0.999, 0.5616], ["Si", 0.1665, 0.167, 0.5609], ["Si", 0.333, 0.4998, 0.5612], ["Si", 0.501, 0.8336, 0.5624], ["Si", 0.4998, 0.3327, 0.5615], ["Si", 0.6666, 0.6685, 0.561], ["Si", 0.8325, 0.0002, 0.5617], ["Si", 0.6665, 0.1672, 0.5626], ["Si", 0.8331, 0.4996, 0.5616], ["Si", 0.0004, 0.8339, 0.5609], ["Si", 0.0011, 0.3338, 0.5624], ["C", 0.1667, 0.5, 0.5473], ["C", 0.3333, 0.8333, 0.5473], ["C", 0.1667, 1.0, 0.5473], ["C", 0.3333, 0.3333, 0.5473], ["C", 0.5, 0.6667, 0.5473], ["C", 0.5, 0.1667, 0.5473], ["C", 0.6667, 0.5, 0.5473], ["C", 0.8333, 0.8333, 0.5473], ["C", 0.6667, 1.0, 0.5473], ["C", 0.8333, 0.3333, 0.5473], ["C", 0.0, 0.6667, 0.5473], ["C", 0.0, 0.1667, 0.5473], ["Si", 0.1667, 0.5, 0.5046], ["Si", 0.3333, 0.8333, 0.5046], ["Si", 0.1667, 1.0, 0.5046], ["Si", 0.3333, 0.3333, 0.5046], ["Si", 0.5, 0.6667, 0.5046], ["Si", 0.5, 0.1667, 0.5046], ["Si", 0.6667, 0.5, 0.5046], ["Si", 0.8333, 0.8333, 0.5046], ["Si", 0.6667, 1.0, 0.5046], ["Si", 0.8333, 0.3333, 0.5046], ["Si", 0.0, 0.6667, 0.5046], ["Si", 0.0, 0.1667, 0.5046], ["C", 0.1667, 0.6667, 0.4904], ["C", 0.3333, 0.0, 0.4904], ["C", 0.1667, 0.1667, 0.4904], ["C", 0.3333, 0.5, 0.4904], ["C", 0.5, 0.8333, 0.4904], ["C", 0.5, 0.3333, 0.4904], ["C", 0.6667, 0.6667, 0.4904], ["C", 0.8333, 0.0, 0.4904], ["C", 0.6667, 0.1667, 0.4904], ["C", 0.8333, 0.5, 0.4904], ["C", 0.0, 0.8333, 0.4904], ["C", 0.0, 0.3333, 0.4904], ["Si", 0.1667, 0.6667, 0.4478], ["Si", 0.3333, 0.0, 0.4478], ["Si", 0.1667, 0.1667, 0.4478], ["Si", 0.3333, 0.5, 0.4478], ["Si", 0.5, 0.8333, 0.4478], ["Si", 0.5, 0.3333, 0.4478], ["Si", 0.6667, 0.6667, 0.4478], ["Si", 0.8333, 0.0, 0.4478], ["Si", 0.6667, 0.1667, 0.4478], ["Si", 0.8333, 0.5, 0.4478], ["Si", 0.0, 0.8333, 0.4478], ["Si", 0.0, 0.3333, 0.4478], ["C", 1.0, 0.5, 0.4337], ["C", 0.1667, 0.8333, 0.4337], ["C", 0.0, 0.0, 0.4337], ["C", 0.1667, 0.3333, 0.4337], ["C", 0.3333, 0.6667, 0.4337], ["C", 0.3333, 0.1667, 0.4337], ["C", 0.5, 0.5, 0.4337], ["C", 0.6667, 0.8333, 0.4337], ["C", 0.5, 1.0, 0.4337], ["C", 0.6667, 0.3333, 0.4337], ["C", 0.8333, 0.6667, 0.4337], ["C", 0.8333, 0.1667, 0.4337], ["Si", 1.0, 0.5, 0.391], ["Si", 0.1667, 0.8333, 0.391], ["Si", 0.0, 0.0, 0.391], ["Si", 0.1667, 0.3333, 0.391], ["Si", 0.3333, 0.6667, 0.391], ["Si", 0.3333, 0.1667, 0.391], ["Si", 0.5, 0.5, 0.391], ["Si", 0.6667, 0.8333, 0.391], ["Si", 0.5, 1.0, 0.391], ["Si", 0.6667, 0.3333, 0.391], ["Si", 0.8333, 0.6667, 0.391], ["Si", 0.8333, 0.1667, 0.391], ["C", 0.1667, 0.6667, 0.3768], ["C", 0.3333, 0.0, 0.3768], ["C", 0.1667, 0.1667, 0.3768], ["C", 0.3333, 0.5, 0.3768], ["C", 0.5, 0.8333, 0.3768], ["C", 0.5, 0.3333, 0.3768], ["C", 0.6667, 0.6667, 0.3768], ["C", 0.8333, 0.0, 0.3768], ["C", 0.6667, 0.1667, 0.3768], ["C", 0.8333, 0.5, 0.3768], ["C", 0.0, 0.8333, 0.3768], ["C", 0.0, 0.3333, 0.3768], ["H", 0.1667, 0.6667, 0.3527], ["H", 0.3333, 0.0, 0.3527], ["H", 0.1667, 0.1667, 0.3527], ["H", 0.3333, 0.5, 0.3527], ["H", 0.5, 0.8333, 0.3527], ["H", 0.5, 0.3333, 0.3527], ["H", 0.6667, 0.6667, 0.3527], ["H", 0.8333, 0.0, 0.3527], ["H", 0.6667, 0.1667, 0.3527], ["H", 0.8333, 0.5, 0.3527], ["H", 0.0, 0.8333, 0.3527], ["H", 0.0, 0.3333, 0.3527], ["Si", 0.0018, 0.5006, 0.9991], ["Si", 0.1681, 0.8346, 0.9988], ["Si", 0.9989, 0.9975, 0.0003], ["Si", 0.1646, 0.3284, 0.9989], ["Si", 0.3333, 0.6639, 0.9998], ["Si", 0.3331, 0.1657, 0.0001], ["Si", 0.5007, 0.4991, 0.0018], ["Si", 0.6656, 0.8344, 0.0013], ["Si", 0.4982, 1.0, 0.0008], ["Si", 0.6667, 0.3323, 0.9993], ["Si", 0.8329, 0.6657, 0.0007], ["Si", 0.8319, 0.1628, 0.9985], ["C", 0.167, 0.6666, 0.0133], ["C", 0.3327, 0.9993, 0.0144], ["C", 0.1663, 0.1642, 0.0141], ["C", 0.3327, 0.497, 0.0139], ["C", 0.4975, 0.8325, 0.0144], ["C", 0.5003, 0.3318, 0.0144], ["C", 0.6677, 0.6676, 0.0146], ["C", 0.8338, 0.9996, 0.0145], ["C", 0.6668, 0.1661, 0.0134], ["C", 0.8346, 0.4996, 0.0138], ["C", 0.9995, 0.831, 0.0135], ["C", 0.9986, 0.3324, 0.0131], ["Si", 0.1665, 0.6667, 0.0563], ["Si", 0.3329, 0.9995, 0.0568], ["Si", 0.1666, 0.1664, 0.0566], ["Si", 0.3328, 0.499, 0.0566], ["Si", 0.499, 0.8331, 0.0569], ["Si", 0.4999, 0.3325, 0.0569], ["Si", 0.6673, 0.6672, 0.0571], ["Si", 0.8336, 0.0005, 0.0568], ["Si", 0.6669, 0.1669, 0.0565], ["Si", 0.8338, 0.4998, 0.0566], ["Si", 0.9998, 0.8326, 0.0566], ["Si", 0.9994, 0.333, 0.0561], ["C", 0.1667, 0.5, 0.0709], ["C", 0.3333, 0.8333, 0.0709], ["C", 0.1667, 1.0, 0.0709], ["C", 0.3333, 0.3333, 0.0709], ["C", 0.5, 0.6667, 0.0709], ["C", 0.5, 0.1667, 0.0709], ["C", 0.6667, 0.5, 0.0709], ["C", 0.8333, 0.8333, 0.0709], ["C", 0.6667, 1.0, 0.0709], ["C", 0.8333, 0.3333, 0.0709], ["C", 0.0, 0.6667, 0.0709], ["C", 0.0, 0.1667, 0.0709], ["Si", 0.1667, 0.5, 0.1136], ["Si", 0.3333, 0.8333, 0.1136], ["Si", 0.1667, 1.0, 0.1136], ["Si", 0.3333, 0.3333, 0.1136], ["Si", 0.5, 0.6667, 0.1136], ["Si", 0.5, 0.1667, 0.1136], ["Si", 0.6667, 0.5, 0.1136], ["Si", 0.8333, 0.8333, 0.1136], ["Si", 0.6667, 1.0, 0.1136], ["Si", 0.8333, 0.3333, 0.1136], ["Si", 0.0, 0.6667, 0.1136], ["Si", 0.0, 0.1667, 0.1136], ["C", 0.1667, 0.6667, 0.1278], ["C", 0.3333, 0.0, 0.1278], ["C", 0.1667, 0.1667, 0.1278], ["C", 0.3333, 0.5, 0.1278], ["C", 0.5, 0.8333, 0.1278], ["C", 0.5, 0.3333, 0.1278], ["C", 0.6667, 0.6667, 0.1278], ["C", 0.8333, 0.0, 0.1278], ["C", 0.6667, 0.1667, 0.1278], ["C", 0.8333, 0.5, 0.1278], ["C", 0.0, 0.8333, 0.1278], ["C", 0.0, 0.3333, 0.1278], ["Si", 0.1667, 0.6667, 0.1704], ["Si", 0.3333, 0.0, 0.1704], ["Si", 0.1667, 0.1667, 0.1704], ["Si", 0.3333, 0.5, 0.1704], ["Si", 0.5, 0.8333, 0.1704], ["Si", 0.5, 0.3333, 0.1704], ["Si", 0.6667, 0.6667, 0.1704], ["Si", 0.8333, 0.0, 0.1704], ["Si", 0.6667, 0.1667, 0.1704], ["Si", 0.8333, 0.5, 0.1704], ["Si", 0.0, 0.8333, 0.1704], ["Si", 0.0, 0.3333, 0.1704], ["C", 1.0, 0.5, 0.1845], ["C", 0.1667, 0.8333, 0.1845], ["C", 0.0, 0.0, 0.1845], ["C", 0.1667, 0.3333, 0.1845], ["C", 0.3333, 0.6667, 0.1845], ["C", 0.3333, 0.1667, 0.1845], ["C", 0.5, 0.5, 0.1845], ["C", 0.6667, 0.8333, 0.1845], ["C", 0.5, 1.0, 0.1845], ["C", 0.6667, 0.3333, 0.1845], ["C", 0.8333, 0.6667, 0.1845], ["C", 0.8333, 0.1667, 0.1845], ["Si", 1.0, 0.5, 0.2272], ["Si", 0.1667, 0.8333, 0.2272], ["Si", 0.0, 0.0, 0.2272], ["Si", 0.1667, 0.3333, 0.2272], ["Si", 0.3333, 0.6667, 0.2272], ["Si", 0.3333, 0.1667, 0.2272], ["Si", 0.5, 0.5, 0.2272], ["Si", 0.6667, 0.8333, 0.2272], ["Si", 0.5, 1.0, 0.2272], ["Si", 0.6667, 0.3333, 0.2272], ["Si", 0.8333, 0.6667, 0.2272], ["Si", 0.8333, 0.1667, 0.2272], ["C", 0.1667, 0.6667, 0.2414], ["C", 0.3333, 0.0, 0.2414], ["C", 0.1667, 0.1667, 0.2414], ["C", 0.3333, 0.5, 0.2414], ["C", 0.5, 0.8333, 0.2414], ["C", 0.5, 0.3333, 0.2414], ["C", 0.6667, 0.6667, 0.2414], ["C", 0.8333, 0.0, 0.2414], ["C", 0.6667, 0.1667, 0.2414], ["C", 0.8333, 0.5, 0.2414], ["C", 0.0, 0.8333, 0.2414], ["C", 0.0, 0.3333, 0.2414], ["H", 0.1667, 0.6667, 0.2656], ["H", 0.3333, 0.0, 0.2656], ["H", 0.1667, 0.1667, 0.2656], ["H", 0.3333, 0.5, 0.2656], ["H", 0.5, 0.8333, 0.2656], ["H", 0.5, 0.3333, 0.2656], ["H", 0.6667, 0.6667, 0.2656], ["H", 0.8333, 0.0, 0.2656], ["H", 0.6667, 0.1667, 0.2656], ["H", 0.8333, 0.5, 0.2656], ["H", 0.0, 0.8333, 0.2656], ["H", 0.0, 0.3333, 0.2656], ["O", 0.6062, 0.6144, 0.756], ["Zr", 0.9768, 0.9965, 0.8069], ["N", 0.6576, 0.3794, 0.8482], ["N", 0.6768, 0.3521, 0.96], ["O", 0.7506, 0.1111, 0.7697], ["O", 0.7002, 0.8547, 0.6585], ["Zr", 0.7898, 0.5678, 0.8733], ["O", 0.6982, 0.4103, 0.7837], ["O", 0.1621, 0.8866, 0.897], ["O", 0.7987, 0.005, 0.9066], ["Si", 0.0584, 0.5202, 0.8447], ["O", 0.8276, 0.6811, 0.6521], ["N", 0.6643, 0.3586, 0.6597], ["Zr", 0.0317, 0.7308, 0.807], ["O", 0.5698, 0.8248, 0.8422], ["O", 0.3369, 0.1578, 0.9632], ["O", 0.4112, 0.7655, 0.7097], ["O", 0.6609, 0.1507, 0.71], ["O", 0.6965, 0.1227, 0.8303], ["Zr", 0.5273, 0.6534, 0.7211], ["Zr", 0.8762, 0.9573, 0.6874], ["O", 0.354, 0.485, 0.9072], ["Zr", 0.5688, 0.1815, 0.8703], ["Zr", 0.8904, 0.2732, 0.7983], ["Si", 0.7814, 0.0008, 0.7509], ["O", 0.9929, 0.5134, 0.6568], ["O", 0.8574, 0.5024, 0.9092], ["Zr", 0.0253, 0.702, 0.9304], ["O", 0.0048, 0.5059, 0.9605], ["N", 0.1657, 0.8404, 0.9598], ["O", 0.2086, 0.3271, 0.6557], ["O", 0.414, 0.1541, 0.8975], ["O", 0.0027, 0.0095, 0.6532], ["Zr", 0.9984, 0.1394, 0.935], ["O", 0.9588, 0.8364, 0.7088], ["O", 0.2341, 0.7831, 0.825], ["O", 0.1253, 0.7018, 0.7111], ["O", 0.6566, 0.8418, 0.965], ["Si", 0.574, 0.4374, 0.6759], ["O", 0.1622, 0.648, 0.9108], ["O", 0.4235, 0.8955, 0.9086], ["O", 0.6497, 0.5661, 0.7022], ["O", 0.012, 0.6328, 0.8592], ["O", 0.3222, 0.9954, 0.7226], ["Zr", 0.9647, 0.6785, 0.6807], ["Si", 0.3186, 0.7637, 0.7954], ["O", 0.315, 0.6457, 0.6541], ["Zr", 0.8272, 0.3199, 0.9326], ["O", 0.2594, 0.3562, 0.8485], ["Zr", 0.2727, 0.7903, 0.8751], ["Zr", 0.62, 0.9483, 0.9336], ["O", 0.8904, 0.0011, 0.8492], ["O", 0.5771, 0.7507, 0.9106], ["O", 0.9943, 0.9953, 0.9635], ["O", 0.4834, 0.9919, 0.6566], ["Zr", 0.406, 0.5479, 0.8332], ["O", 0.208, 0.7584, 0.7701], ["Zr", 0.2042, 0.495, 0.9336], ["Si", 0.5224, 0.5828, 0.903], ["N", 0.1499, 0.3174, 0.9605], ["Zr", 0.7337, 0.8526, 0.8748], ["O", 0.1376, 0.8109, 0.6548], ["Si", 0.6646, 0.4671, 0.8154], ["Si", 0.0469, 0.9256, 0.8779], ["O", 0.8093, 0.6332, 0.8234], ["Zr", 0.1341, 0.8615, 0.7404], ["Zr", 0.8101, 0.3113, 0.6863], ["O", 0.913, 0.095, 0.7263], ["O", 0.9589, 0.3486, 0.8512], ["O", 0.8187, 0.646, 0.9615], ["N", 0.029, 0.2008, 0.8108], ["O", 0.5212, 0.4821, 0.8115], ["O", 0.4786, 0.9092, 0.795], ["O", 0.0856, 0.0866, 0.8915], ["O", 0.4957, 0.0047, 0.963], ["O", 0.3057, 0.143, 0.6534], ["Zr", 0.0568, 0.2288, 0.8593], ["O", 0.0173, 0.3524, 0.7627], ["O", 0.6808, 0.1706, 0.9052], ["Zr", 0.1057, 0.3036, 0.7303], ["O", 0.8384, 0.4891, 0.7115], ["O", 0.0125, 0.519, 0.8092], ["N", 0.8831, 0.785, 0.8888], ["O", 0.8366, 0.1727, 0.6573], ["O", 0.0325, 0.3833, 0.7006], ["Zr", 0.3429, 0.0211, 0.9341], ["N", 0.823, 0.1531, 0.9591], ["O", 0.1039, 0.9345, 0.7825], ["O", 0.5144, 0.5126, 0.6524], ["O", 0.8258, 0.9175, 0.7757], ["O", 0.2266, 0.586, 0.8568], ["O", 0.3407, 0.6252, 0.7987], ["O", 0.582, 0.6069, 0.8675], ["O", 0.4234, 0.3282, 0.694], ["O", 0.0742, 0.9153, 0.8415], ["O", 0.1504, 0.162, 0.7036], ["Si", 0.2663, 0.2357, 0.6767], ["O", 0.526, 0.5039, 0.9649], ["Zr", 0.4742, 0.9772, 0.7006], ["Zr", 0.7468, 0.5413, 0.7468], ["Zr", 0.2144, 0.5927, 0.6925], ["O", 0.3037, 0.4943, 0.7202], ["O", 0.3282, 0.6492, 0.9632], ["O", 0.0189, 0.3181, 0.909], ["O", 0.6295, 0.5201, 0.9145], ["Si", 0.6619, 0.4969, 0.95], ["Si", 0.5595, 0.962, 0.8275], ["O", 0.4471, 0.978, 0.8515], ["O", 0.9321, 0.6794, 0.7642], ["O", 0.679, 0.8778, 0.7254]]}, "definitions": "The barrier for holes is the channel's valence edge less the insulator's, and that for electrons is the insulator's conduction edge less the channel's. By our own rule, the glass's valence edge passes over one filled level for every 20 anions, which in oxides usually puts it 0.2 to 0.7 eV under the highest, and with nitrogen can put it further. Its conduction edge passes over up to as many empty levels that are spread over fewer than ten atoms.", "run_times": ["r²SCAN and HSE06 on the channel's crystal (8 atoms): 8 s on 16 vCPUs (Intel Xeon).", "melt, quench and vibrations of the glass with PET-MAD, 6 runs (105 atoms): 953 to 1,936 s each on 4 vCPUs (AMD EPYC, Intel Xeon).", "r²SCAN relaxation of the glass in the DFT code, 6 runs (105 atoms): 197 to 907 s each on 16 vCPUs (AMD EPYC, Intel Xeon).", "levels of the glass in the DFT code, once with HSE06 and twice with dielectric-dependent PBE0, 6 runs (105 atoms): 199 to 550 s each on 16 vCPUs (AMD EPYC, Intel Xeon).", "melt and quench of the insulator on the channel with PET-MAD, 10 runs (278 atoms): 1,479 to 4,851 s each on 16 vCPUs (AMD EPYC).", "r²SCAN relaxation of the stack in the DFT code, 10 runs (374 atoms): 189 to 527 s each on 16 vCPUs (AMD EPYC, Intel Xeon)."]}